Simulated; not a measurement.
{"material": "amorphous Ge₄₄Zr₃₁Nb₁₈Si₇ oxide", "family": "optical oxide films and glasses", "design": {"base": "Ge", "second": "Nb", "second_percent": 18, "third": "Si", "third_percent": 7, "fourth": "Zr", "fourth_percent": 31}, "nominal_atomic_percent": {"Ge": 14.24, "Nb": 5.83, "O": 67.64, "Si": 2.27, "Zr": 10.03}, "method": "One cell of this glass, which learned potentials quenched from the melt and DFT then relaxed. One cell's values scatter about the glass's. Springs kept the hot anions from pairing. So fast a quench leaves more disorder than a real glass has, and the composition may really crystallise or unmix. VASP then calculated the cells in r²SCAN+rVV10 at one k-point, without spin. A learned potential proposes how the ions follow a strain or a field, and directions in which it slides are pinned. That can leave one cell's modulus a fifth too high. The moduli are Voigt's averages, an upper bound. Neighbours are counted within 1.32 times the cation's usual distance to its three nearest anions, and their means are over the cations. The mean bond length averages each kind of bond's median. The formation energy is from the elements' crystals and molecules, with no correction. The electrons' responses are plain r²SCAN's. The spectrum is of independent electrons on a finer mesh, with the empty bands raised by HSE06's shift. Tauc's line is fitted where α is 30,000 to 200,000 per cm, and no gap is given where it ends well below the cells' lowest transitions. The index is at 633 nm, from ε∞ in a finite field, with that spectrum's dispersion.", "check_against_measurements": {"summary": "Against measurements on dense films and bulk glasses of oxides and oxynitrides, this method's mean error, and its root-mean-square error in a change, were: density 1% low and 5% (45 cases); Young's modulus 18% low and 21% (29 cases); index 1% high and 3% (34 cases); dielectric constant κ 3% low and 37% (76 cases); Tauc gap 13% low and 23% (31 cases, and 1 with no value). Over amorphous materials of all sorts, they were 1% high and 2% for 50 bond lengths, and 1% high and 13% for 53 coordination numbers. No formation energy or thermal conductivity was compared.", "properties": {"density": {"bar": "met", "least_change_taken_as_resolved": "12%"}, "Young's modulus": {"bar": "missed, with an error in a change of 21% (23% among films), against a bar of 11% and 64% for predicting no change", "least_change_taken_as_resolved": "26%"}, "refractive index": {"bar": "missed, with an error in a change of 4.1% among films, against a bar of 3.5% and 19% for predicting no change", "least_change_taken_as_resolved": "7%"}, "dielectric constant κ": {"bar": "missed, with an error in a change of 37% (45% among films), against a bar of 15% and 90% for predicting no change", "least_change_taken_as_resolved": "57%"}, "Tauc gap": {"bar": "missed, with an error in a change of 23%, against a bar of 9% and 39% for predicting no change", "least_change_taken_as_resolved": "26%"}, "mean bond length": {"bar": "missed, with an error in a change of 2.7% among films, against a bar of 2% and 22% for predicting no change", "least_change_taken_as_resolved": "4%"}, "mean coordination number": {"bar": "missed, with an error in a change of 13% (15% among films), against a bar of 10% and 69% for predicting no change", "least_change_taken_as_resolved": "17%"}}}, "known_limit": "In the comparison with measurements, five of nine films with much La or Zr had a calculated κ of 1.6 to 1.8 times the measured one, though two of LaLuO₃ had a third too little. So a rise in κ that comes from adding either may not be real.", "atoms_in_the_cell": {"Ge": 15, "Nb": 6, "O": 69, "Si": 2, "Zr": 10}, "density_g_per_cm3": 4.3, "youngs_modulus_gpa": 86.672, "mean_coordination": 5.273, "mean_bond_length_angstrom": 1.96, "formation_energy_ev_per_atom": -2.56, "bulk_modulus_gpa": 64.507, "shear_modulus_gpa": 33.961, "failures": [], "structure_from_the_learned_potential": {"cubic_cell_side_angstrom": 11.322, "positions_angstrom": {"Ge": [[10.248, 9.921, 10.496], [6.581, 3.121, 3.339], [1.079, 5.966, 0.094], [5.203, 3.725, 0.283], [1.433, 1.687, 3.274], [4.858, 3.637, 6.189], [5.92, 0.796, 4.959], [5.091, 6.389, 4.92], [7.974, 0.323, 9.625], [6.275, 4.635, 8.784], [7.459, 8.011, 6.156], [11.069, 1.165, 6.521], [3.804, 6.977, 8.479], [4.476, 9.505, 6.059], [9.633, 4.939, 7.925]], "Nb": [[2.019, 2.466, 0.162], [4.744, 0.105, 0.026], [6.091, 6.325, 1.847], [2.138, 10.284, 9.819], [10.381, 7.784, 4.543], [4.923, 9.275, 2.882]], "O": [[4.448, 8.084, 4.874], [5.258, 10.519, 4.523], [6.479, 11.01, 10.407], [1.091, 2.138, 7.074], [4.588, 7.912, 1.351], [4.225, 10.614, 9.61], [7.334, 1.044, 5.898], [7.789, 5.504, 8.753], [4.293, 8.471, 7.668], [2.807, 0.79, 11.074], [10.996, 8.121, 6.562], [1.302, 4.596, 1.21], [4.872, 5.953, 3.262], [2.084, 0.096, 8.355], [6.282, 3.571, 7.336], [0.336, 3.156, 3.434], [6.106, 1.442, 3.334], [2.374, 6.352, 7.652], [9.581, 3.317, 8.505], [9.386, 0.139, 10.604], [0.119, 5.072, 7.34], [1.35, 5.637, 9.733], [6.754, 6.563, 5.542], [10.03, 6.419, 8.877], [9.248, 8.638, 11.091], [9.739, 0.631, 7.576], [2.576, 2.22, 2.112], [4.635, 1.851, 5.654], [6.319, 9.274, 6.504], [1.716, 8.661, 9.057], [6.126, 3.893, 1.84], [11.271, 10.835, 5.887], [8.288, 3.173, 3.65], [5.14, 5.541, 0.417], [5.905, 3.93, 4.724], [10.06, 2.289, 5.614], [4.748, 11.035, 7.099], [7.636, 6.658, 0.272], [6.196, 3.619, 10.166], [8.799, 8.86, 5.281], [3.069, 9.581, 3.087], [10.749, 6.397, 0.268], [7.687, 5.82, 2.684], [2.092, 1.127, 4.823], [3.399, 3.163, 7.275], [10.511, 9.24, 8.845], [9.666, 7.979, 2.826], [10.416, 5.974, 4.644], [0.652, 0.179, 2.947], [3.819, 7.408, 10.152], [10.098, 4.662, 2.24], [6.403, 8.14, 2.873], [5.237, 1.802, 0.374], [0.537, 10.435, 10.879], [2.815, 10.198, 5.847], [3.47, 3.614, 11.237], [5.311, 10.618, 1.634], [2.055, 7.232, 0.768], [4.865, 5.594, 8.49], [7.475, 1.722, 8.818], [0.143, 2.458, 0.916], [4.182, 5.299, 5.931], [8.854, 4.486, 6.325], [0.699, 8.445, 4.095], [1.387, 2.937, 9.752], [8.434, 7.963, 7.586], [3.116, 9.597, 0.164], [6.428, 8.167, 9.443], [7.933, 10.344, 8.4]], "Si": [[0.05, 3.755, 1.873], [3.387, 7.991, 0.258]], "Zr": [[9.679, 9.8, 7.144], [9.231, 6.555, 1.529], [9.784, 4.003, 4.495], [1.677, 4.075, 8.172], [8.193, 7.395, 9.72], [2.969, 0.971, 6.715], [0.495, 7.201, 8.164], [8.324, 2.375, 7.13], [5.848, 9.837, 8.594], [1.562, 10.234, 4.228]]}}, "structure_relaxed_by_dft": {"cubic_cell_side_angstrom": 11.282, "positions_angstrom": {"Ge": [[10.219, 9.891, 10.499], [6.56, 3.133, 3.319], [1.082, 5.951, 0.096], [5.156, 3.706, 0.266], [1.438, 1.69, 3.264], [4.838, 3.631, 6.163], [5.906, 0.794, 4.929], [5.07, 6.345, 4.882], [7.958, 0.334, 9.61], [6.252, 4.619, 8.752], [7.442, 7.982, 6.115], [11.035, 1.164, 6.509], [3.786, 6.955, 8.438], [4.465, 9.468, 6.035], [9.581, 4.931, 7.901]], "Nb": [[1.984, 2.452, 0.142], [4.73, 0.102, 0.042], [6.062, 6.276, 1.814], [2.132, 10.255, 9.8], [10.368, 7.759, 4.536], [4.928, 9.221, 2.878]], "O": [[4.441, 8.049, 4.845], [5.237, 10.478, 4.507], [6.455, 10.982, 10.38], [1.097, 2.145, 7.053], [4.612, 7.879, 1.333], [4.203, 10.583, 9.578], [7.327, 1.025, 5.864], [7.762, 5.498, 8.718], [4.264, 8.453, 7.631], [2.789, 0.778, 11.029], [10.963, 8.104, 6.539], [1.291, 4.558, 1.187], [4.821, 5.926, 3.219], [2.058, 0.092, 8.33], [6.268, 3.556, 7.304], [0.339, 3.155, 3.423], [6.074, 1.451, 3.306], [2.354, 6.324, 7.619], [9.538, 3.302, 8.484], [9.366, 0.16, 10.595], [0.103, 5.06, 7.311], [1.348, 5.605, 9.7], [6.727, 6.523, 5.531], [9.998, 6.404, 8.867], [9.187, 8.625, 11.086], [9.696, 0.628, 7.558], [2.576, 2.224, 2.089], [4.624, 1.855, 5.627], [6.307, 9.246, 6.482], [1.716, 8.625, 9.043], [6.09, 3.909, 1.822], [11.24, 10.79, 5.872], [8.266, 3.138, 3.626], [5.082, 5.522, 0.382], [5.894, 3.956, 4.704], [10.034, 2.286, 5.594], [4.742, 11.014, 7.076], [7.59, 6.641, 0.267], [6.19, 3.603, 10.135], [8.783, 8.851, 5.258], [3.066, 9.515, 3.055], [10.723, 6.423, 0.278], [7.661, 5.781, 2.686], [2.101, 1.126, 4.808], [3.399, 3.149, 7.276], [10.477, 9.202, 8.845], [9.633, 7.958, 2.83], [10.411, 5.949, 4.634], [0.649, 0.177, 2.934], [3.809, 7.375, 10.11], [10.052, 4.65, 2.227], [6.401, 8.085, 2.886], [5.2, 1.806, 0.399], [0.548, 10.387, 10.903], [2.807, 10.165, 5.832], [3.43, 3.601, 11.145], [5.306, 10.585, 1.646], [2.076, 7.192, 0.792], [4.835, 5.56, 8.446], [7.426, 1.708, 8.773], [0.116, 2.428, 0.913], [4.132, 5.276, 5.897], [8.812, 4.474, 6.294], [0.727, 8.396, 4.075], [1.325, 2.905, 9.711], [8.42, 7.922, 7.55], [3.134, 9.564, 0.169], [6.384, 8.128, 9.385], [7.928, 10.285, 8.407]], "Si": [[0.033, 3.735, 1.86], [3.397, 7.955, 0.257]], "Zr": [[9.647, 9.772, 7.129], [9.183, 6.539, 1.534], [9.753, 3.996, 4.469], [1.664, 4.058, 8.14], [8.166, 7.399, 9.679], [2.972, 0.978, 6.699], [0.495, 7.185, 8.141], [8.29, 2.371, 7.1], [5.828, 9.823, 8.563], [1.573, 10.187, 4.199]]}}, "run_times": ["melt and quench on the learned potential PET-MAD-S 1.6 (with VASP's single points, to correct its pressure), 6 runs (99 to 102 atoms): 7,192 to 11,000 s each on 4 vCPUs (AMD EPYC).", "r²SCAN+rVV10 relaxation in VASP, 6 runs (99 to 102 atoms): 450 to 1,460 s each on 16 vCPUs (AMD EPYC, Intel Xeon).", "r²SCAN response to a field in VASP, 4 runs (99 to 102 atoms): 2,281 to 4,487 s each on 16 vCPUs (AMD EPYC).", "r²SCAN+rVV10 force constants in VASP, 4 runs (99 to 102 atoms): 916 to 1,372 s each on 16 vCPUs (AMD EPYC).", "r²SCAN+rVV10 elastic constants in VASP, 6 runs (99 to 102 atoms): 1,687 to 2,680 s each on 16 vCPUs (AMD EPYC, Intel Xeon).", "HSE06 levels in VASP, 4 runs (99 to 102 atoms): 272 to 465 s each on 16 vCPUs (AMD EPYC, Intel Xeon).", "r²SCAN optical spectrum in VASP, 4 runs (99 to 102 atoms): 626 to 1,073 s each on 16 vCPUs (AMD EPYC, Intel Xeon)."]}